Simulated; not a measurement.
{"formula": "Mg3N2", "space_group": "P6_3/mmc", "property": "lattice thermal conductivity", "of": {"temperature_K": 600}, "method": {"name": "the phonons' Boltzmann equation with three-phonon, four-phonon and isotope scattering, and wave-like tunnelling between branches, on forces from r²SCAN", "program": "The DFT code, phono3py 4.13 and FourPhonon 1.3, with our own scripts for the force constants", "known_error": "In our test of r²SCAN near 300 K on 7 crystals with such strongly damped phonons, it was typically a factor of 1.4 from the measured value, and mostly too low."}, "notes": ["The conductivity is a mean over directions, for the perfect lattice as it is at 0 K, whether or not that survives to this temperature.", "The force constants were fitted to the forces in 68 randomly displaced supercells, with Born charges found by perturbation theory with r²SCAN.", "The strongest bonds set the cubic forces' share, which says little of a loosely held atom.", "The carriers' medians are weighted by the heat that each mode carries, and that of the free path needn't be the product of the other two. These medians follow whichever modes still carry the heat, so more scattering can raise them.", "Branches are counted from the lowest at each wavevector.", "The phonons' mesh has 1,125 wavevectors, and a listed mode's share of the heat is that of all its equivalent wavevectors together. The modes nearest Γ also stand for the longer waves that the mesh misses, so their shares, and those of the lowest frequencies, depend on the mesh.", "Tunnelling between branches is in the conductivity, and is left out of the shares of the heat and of the medians.", "An element's sites are numbered in the order in which the structure lists them.", "Wavevectors q are in the reciprocal axes of the conventional cell.", "The remaining notes are on the crystal's structure and ground state.", "The gap in r²SCAN is typically 20 to 30% too narrow, by our tests."], "caution": "Some of these results are doubtful; see the notes after them.", "structure": {"cell": {"a": 3.458, "c": 12.08}, "sites": [["Mg", "2b", 0, 0, 0.25], ["Mg", "4f", "1/3", "2/3", 0.0793], ["N", "2a", 0, 0, 0], ["N", "2c", "1/3", "2/3", 0.25]], "relaxed_in": "r²SCAN", "starting_structure": "a guess, made by putting other elements into another crystal's structure, and relaxing or resizing it with learned potentials"}, "values": {"conductivity_W_per_m_K": 5.7, "conductivity_by_axis_W_per_m_K": {"a": 5.0, "b": 5.0, "c": 7.1}, "isotopically_pure_conductivity_W_per_m_K": 5.7, "conductivity_in_100_nm_grains_W_per_m_K": 4.8, "conductivity_by_axis_within_one_100_nm_grain_W_per_m_K": {"a": 4.2, "b": 4.2, "c": 5.8}, "frequency_below_which_heat_is_carried_in_100_nm_grains_cm-1": {"50%": 164, "90%": 410}, "percent_of_heat_by_the_lowest_three_branches_in_100_nm_grains": 40, "lattice_thermal_diffusivity_mm2_per_s": 1.9, "isochoric_heat_capacity_MJ_per_m3_K": 3.05, "heat_carriers": {"median_free_path_nm": 5.4, "median_speed_km_per_s": 4.9, "median_lifetime_ps": 1.0, "percent_of_heat_capacity_that_carries_half_the_heat": 2.0}, "frequency_below_which_heat_is_carried_cm-1": {"50%": 134, "90%": 374}, "percent_of_heat_by_frequency_cm-1": {"0 to 50": 16, "50 to 100": 24, "100 to 150": 15, "150 to 200": 11, "200 to 250": 10, "250 to 300": 7, "300 to 350": 5, "350 to 400": 3, "400 to 450": 2, "450 to 500": 2, "over 500": 5}, "percent_of_heat_by_branch": {"1": 15, "2": 18, "3": 17, "4": 8, "5": 7, "6": 4, "7 to 30": 32}, "modes_that_carry_the_most_heat": [{"branch": 2, "at": "q = (1/15, 0, 0)", "equivalent_wavevectors": 6, "frequency_cm-1": 43, "speed_km_per_s": 5.8, "lifetime_ps": 18, "percent_of_heat": 4.2}, {"branch": 3, "at": "q = (1/15, 0, 1/5)", "equivalent_wavevectors": 12, "frequency_cm-1": 84, "speed_km_per_s": 8.9, "lifetime_ps": 4.5, "percent_of_heat": 4.1}, {"branch": 3, "at": "q = (1/15, 0, 0)", "equivalent_wavevectors": 6, "frequency_cm-1": 67, "speed_km_per_s": 8.9, "lifetime_ps": 6.7, "percent_of_heat": 3.7}, {"branch": 2, "at": "q = (1/15, 0, 1/5)", "equivalent_wavevectors": 12, "frequency_cm-1": 51, "speed_km_per_s": 5.2, "lifetime_ps": 10, "percent_of_heat": 3.3}, {"branch": 1, "at": "q = (1/15, 0, 1/5)", "equivalent_wavevectors": 12, "frequency_cm-1": 48, "speed_km_per_s": 5.2, "lifetime_ps": 9.1, "percent_of_heat": 2.8}, {"branch": 3, "at": "q = (0, 0, 1/5)", "equivalent_wavevectors": 2, "frequency_cm-1": 50, "speed_km_per_s": 8.9, "lifetime_ps": 20, "percent_of_heat": 2.7}, {"branch": 1, "at": "q = (0, 0, 1/5)", "equivalent_wavevectors": 2, "frequency_cm-1": 32, "speed_km_per_s": 5.8, "lifetime_ps": 36, "percent_of_heat": 2.1}, {"branch": 2, "at": "q = (0, 0, 1/5)", "equivalent_wavevectors": 2, "frequency_cm-1": 32, "speed_km_per_s": 5.8, "lifetime_ps": 36, "percent_of_heat": 2.1}], "heat_capacity_weighted_anharmonic_linewidth_percent_of_frequency": 5.5, "cubic_forces_at_classical_thermal_displacements_percent_of_harmonic": 22, "four_phonon_percent_of_heat_carrying_phonons_scattering": 10, "tunnelling_percent_of_conductivity": 13}, "ground_state": {"method": "r²SCAN", "program": "dft", "energy_above_hull_meV_per_atom": 67, "magnetic_order": "none"}, "notes_on_the_results": {"notes": ["The conductivity would be 12% higher without four-phonon scattering, and 1% lower in the relaxation-time approximation.", "Our own correction for the longest sound waves, which phono3py's mesh samples poorly, gives 9% of the conductivity.", "The grains' walls are taken to scatter every phonon. The conductivity in grains includes 0.72 W/(m K) of tunnelling, which was calculated again with the walls' scattering added to the modes' widths. The values by axis within one grain include tunnelling.", "Tunnelling isn't calculated again for the mean values without four-phonon scattering and with one isotope of each element, but is held at 0.72 W/(m K).", "By the fitted force constants, the lowest optical mode at Γ is 143 cm⁻¹, moving the atoms mostly perpendicular to c, with 77% of its kinetic energy on Mg (77% on Mg2) and 23% on N (23% on N1); and the lowest mode of the waves that double the cell, at A, is 79 cm⁻¹, moving the atoms mostly perpendicular to c, with 73% of its kinetic energy on Mg (49% on Mg2 and 24% on Mg1) and 27% on N (14% on N1 and 13% on N2). A mode can be low because its atoms are heavy, so these shares needn't show which atom is held most loosely.", "At 600 K its phonons are strongly damped. Heat then also shifts their frequencies, which is left out, and can change the value by a third or more.", "A separate calculation of its harmonic spectrum, by frozen waves, found no imaginary mode at its own wavevectors.", "The remaining notes are on the crystal's structure and ground state.", "The crystal lies 67 meV per atom above another structure of this formula, one from the Materials Project in space group Ia-3."]}, "run_times": {"this_property": ["Drawing of randomly displaced supercells: 1 s on 4 vCPUs (AMD EPYC).", "r²SCAN single point, 58 runs: from 7 s (40 atoms, 15 k-points) to 22 s (50 atoms, 20 k-points) on 16 vCPUs, summing to 10 min.", "r²SCAN single point, 14 runs (30 atoms): from 11 s (18 k-points) to 16 s (20 k-points) on 4 vCPUs (AMD EPYC), summing to 3.1 min.", "r²SCAN DFPT permittivity and Born charges with their ground state (10 atoms, 192 k-points, further k-points of its own for the field's response): 12 s on 16 vCPUs (AMD EPYC).", "phono3py and FourPhonon, phonon Boltzmann transport with three-phonon scattering and randomly sampled four-phonon processes, after a fit of force constants to given forces (10 atoms, 1,125 three-phonon q-points): 3.4 min on 16 vCPUs (AMD EPYC).", "Together these used 3.9 vCPU-hours."]}}